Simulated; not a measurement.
{"formula": "Mg2CdSe3", "space_group": "Cc", "property": "point defect", "of": {"defect": "interstitial Mg"}, "method": {"name": "r²SCAN+rVV10 supercell at one k-point, searched from several starting structures in PBEsol, corrected for its size, and set against HSE06's band edges", "program": "VASP 6.6.1, with our DFT code for the band edges and the permittivity, and pydefect 0.10.1 for the correction"}, "notes": ["Charges from +2 to 0 were calculated, in a supercell of 48 atoms whose images lie 11.2 Å apart. There, at one mean-value k-point, away from Γ, VASP relaxed six defect structures with PBEsol, and then, with r²SCAN+rVV10, the best at each charge that the defect held. A relaxation stops, often at its first step in the second functional, once it is predicted to gain under 4 meV more in the first or 8 meV in the second, and that gain is counted. One that runs out of steps may have up to 50 meV left. The size correction (after Kumagai and Oba) uses a static permittivity of 7.5.", "Only its likeliest places were calculated, so a lower one may have been missed. Only the nearest neighbours are listed, so longer bonds may be left out. HSE06 often makes so wide a gap too narrow, by a few tenths of an eV or, in the widest, by over 2 eV, so levels may lie further from one edge or both than is given, and one just inside the true gap may be missed. The edges' error also passes into the formation energies of charged states, and of those with a shallow or localised carrier.", "The remaining notes are on the crystal's structure and ground state.", "The gap in r²SCAN+rVV10 is typically 20 to 30% too narrow, by our tests."], "caution": "Some of these results are doubtful; see the notes after them.", "values": {"host_band_gap_eV": 2.88, "stable_charges": [2, 1, 0], "further_charges_may_be_stable": true, "transition_levels": [{"charges": "+2/+1", "above_valence_band_eV": 2.69, "below_conduction_band_eV": 0.19, "kind": "shallow donor"}, {"charges": "+1/0", "above_valence_band_eV": 2.84, "below_conduction_band_eV": 0.05, "kind": "shallow donor"}], "formation_energy_with_fermi_level_at_valence_band_top_eV": {"+2": -1.85, "+1": 0.84, "0": 3.68}, "formation_energy_with_fermi_level_in_mid_gap_eV": 1.03, "growth_for_these_energies": {"favours_the_defect": "most", "chemical_potentials_from_elements_at_0_K_eV": {"Mg": -1.49}, "in_equilibrium_with": ["the phases into which the crystal would decompose, in its place", "elemental Cd", "solid CdSe from the Materials Project", "solid MgSe from the Materials Project"]}, "opposite_growth": {"chemical_potentials_from_elements_at_0_K_eV": {"Mg": -2.88}, "in_equilibrium_with": ["the phases into which the crystal would decompose, in its place", "solid MgSe from the Materials Project", "solid MgSe₂ from the Materials Project"], "adds_to_formation_energy_eV": 1.39}}, "structure": {"cell": {"a": 7.327, "b": 12.691, "c": 7.33, "beta": 109.48}, "sites": [["Mg", "4a", 0, 0.0828, 0], ["Mg", "4a", 0.0017, 0.2488, 0.5], ["Cd", "4a", 0.0019, 0.415, 0.001], ["Se", "4a", 0.3707, 0.0874, 0.1184], ["Se", "4a", 0.373, 0.2552, 0.6287], ["Se", "4a", 0.385, 0.4168, 0.129]], "relaxed_in": "r²SCAN+rVV10", "starting_structure": "a calculated one from the Alexandria database"}, "ground_state": {"method": "r²SCAN+rVV10", "program": "our DFT code", "energy_above_hull_meV_per_atom": 17, "magnetic_order": "none"}, "notes_on_the_results": {"notes": ["Aligned by the mean electrostatic potential, HSE06's valence-band top lies 0.31 eV below r²SCAN+rVV10's, and its conduction-band bottom 0.13 eV above r²SCAN+rVV10's, whose gap is 2.44 eV with the supercell's settings. Unless it is said below, a deep level stays put while those edges move, so its depth changes by that edge's shift.", "The level (+2/+1) is shallow: no deeper state of its electron was found by a search that began in PBEsol, and a hydrogen-like model with a calculated band mass of 0.2 free-electron masses binds it by roughly 0.19 eV. The level (+1/0) is shallow: no deeper state of its electron was found by a search that began in PBEsol, and a hydrogen-like model with a calculated band mass of 0.2 free-electron masses binds it by roughly 0.048 eV.", "At a charge of +2, it has 4 Se at 2.53 Å.", "These energies put the crystal 17 meV per atom above its competing phases of other formulas, which is within the functional's error, so it is taken as level with them, which narrows the chemical potentials' range or fixes them. From its element at 0 K, whatever else that would form, it costs 1.49 eV less.", "No run was made at a negative charge, since the search stops where PBEsol shows no level of the defect's own for more electrons, so such a state isn't ruled out.", "With the Fermi level less than 0.93 eV above the valence-band top its energy is below zero, so it would form until it had pushed the Fermi level back."], "on_the_method": {"known_error": "This sort of defect wasn't checked systematically, but donors' levels deeper than 0.1 eV were 0.4 eV from measured ones on average, and anion vacancies' 0.6 eV; formation energies were 0.5 eV off for Schottky and Frenkel pairs, nearly all in halides, and a like calculation of neutral oxygen vacancies was 0.8 eV off."}}, "run_times": {"this_property": ["Our DFT code, r²SCAN single point, 2 runs (12 atoms): 19 s (36 k-points) and 56 s (5×5×5 k-mesh) on 4 vCPUs (Intel Xeon).", "Our DFT code, r²SCAN single point with band energies, 2 runs (12 atoms, 36 k-points): 28 s (bands at 13 k-points) and 73 s (bands at 78 k-points) on 4 vCPUs (Intel Xeon).", "Our DFT code, HSE06 single point with band energies (12 atoms, 36 k-points, bands at 1 k-point): 2.1 min on 16 vCPUs (AMD EPYC).", "Our DFT code, r²SCAN single point with band energies (12 atoms, 4×4×4 k-mesh, bands at 4 k-points): 20 s on 4 vCPUs (AMD EPYC).", "Our DFT code, r²SCAN DFPT Γ-point phonons, permittivity and Born charges with their ground state (12 atoms, 60 k-points, further k-points of its own for the field's response): 1.8 min on 16 vCPUs (AMD EPYC).", "pydefect, finite-size charge corrections, 5 runs: 2 to 3 s each on 4 vCPUs (AMD EPYC), summing to 11 s.", "Its runs, timed or not, include those on the perfect crystal, and any on an element, but not those behind its hull of competing phases."]}}